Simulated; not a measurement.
{"subject": "Diffusion of one Cu adatom on Al(111) with Si in a quarter of its top layer", "series": ["Adatoms on Al(111) with Si in a quarter of its top layer, in which the adatom changes", "Cu adatoms on Al(111), with a solute in a quarter of its top layer, in which the solute changes"], "substrate": "The cell has Al₆₀Si₄ and one adatom, in 11.28 × 11.28 Å at 60°, and is 22.4 Å high. It was cut from the fcc crystal (a = 3.990 Å in r²SCAN+rVV10), with close-packed rows along x, and its lowest 32 atoms are held. The added element's arrangement is a chosen model, p(2×2), and wasn't compared with others, such as mixed, clustered or misfitted ones. The clean slab was relaxed in each semilocal method, also from one random shake, which found nothing lower by over 0.02 eV. No other reconstruction was tried, whatever the real face does.", "method": {"r²SCAN+rVV10": "Plane-wave PAW in the DFT code, with a cutoff of 450 eV (the middle of a smooth one), 3 × 3 k-points centred on Γ, Gaussian smearing of 0.15 eV extrapolated to zero, and a dipole correction. Sites and saddles were run without spin, unless a test of each found a lower magnetic state. Each site and saddle is converged to 0.03 eV/Å on DFT's own forces, and each saddle's DFT curvature along its path is negative or nearly zero, unless a doubt says otherwise. Forces had an SCF tolerance of 1e-6 eV an atom, which is looser than the default. Each energy had the default, and the program's search for lower electronic states.", "PBEsol": "Converged in the same way at its own lattice constant (+0.6%), with a cutoff of 420 eV. Its points began at r²SCAN+rVV10's, and it had no search of its own for other sites or paths.", "RPBE": "Converged in the same way at its own lattice constant (+1.9%), with a cutoff of 420 eV. Its points began at r²SCAN+rVV10's, and it had no search of its own for other sites or paths.", "search": "The learned potential PET-MAD-S v1.6.0 and then PET-OMAD-S v1.0.0, corrected to this case's 34 r²SCAN+rVV10 points, proposed the structures. From 9 unlike places it found 3 sites and traced 5 paths between sites, and 2 exchanges with one surface atom, of which DFT followed the lowest if it came within about 0.6 eV of the hops. Every energy here is DFT's, but which sites a saddle joins, and the stability of each point in other directions, rest on that corrected potential.", "left_out": "The energies have no zero-point or thermal part, and no spin–orbit coupling. The cell is neutral, and the surface has no defects but those named."}, "known_errors": ["No measurement on a strained, capped, alloyed or partly covered metal was compared. Against 87 measured barriers on flat faces, mostly of metals, r²SCAN+rVV10's median error is 26% (0.08 eV), more often too high than too low, which misses our mark of 20%. Between cases that share an adatom or a substrate and differ by over 0.1 eV, it has the right order in 169 of 186 pairs, with a mean error of 47% of the mean difference. The measurements have errors too, and those of different laboratories sometimes differ severalfold. On the 67 that all three have, the median errors are 25% in r²SCAN+rVV10, 26% in PBEsol and 19% in RPBE.", "Against 26 measured adsorption energies of metal atoms, nearly all on metals, r²SCAN+rVV10's median error is 26% (0.53 eV; always guessing the measured median gives 15%), and it binds too strongly in 21. That misses our mark of 10%.", "A harder search from other starts, begun on another potential, was made for 24 random cases of this sort. It changed none of 31 barriers by over 0.03 eV, and 2 more had a value in only one of the searches. Rearranged structures are only met by chance, and it met one over 0.1 eV below the usual search's lowest in 1 of those cases. In one its lowest site was 1.6 eV (20%) higher.", "In 15 random cases on flat metals, two more layers with a finer k-mesh and more vacuum changed barriers by a mean of 0.01 eV (2% of their mean size) and at most 0.03 eV, and adsorption energies by a mean of 0.04 eV (1% or less of their mean size) and at most 0.14 eV. In 1 case the larger cell gave no barrier. In one more the two cells' lowest sites were unlike structures, 2.8 eV apart.", "In 11 random cases on flat metals, a wider cell changed barriers by a mean of 0.01 eV (3% of their mean size) and at most 0.07 eV, and adsorption energies by a mean of 0.04 eV (1% of their mean size) and at most 0.11 eV. In one more the two cells' lowest sites were unlike structures, 1.1 eV apart."], "meanings": "An adsorption energy is from the clean slab and the free atom, and is negative where the atom binds. A barrier for hopping is the highest saddle on the lowest route that was found from the adatom's lowest site to a copy of it, less that site's energy. A structure counts as rearranged, and not as a site, if an atom of the slab has left its place, or if the adatom lies over 2 Å below where it would touch the slab from above (by covalent radii). In an exchange the adatom takes a surface atom's place, and that atom becomes the adatom. Its barrier also counts from the lowest site.", "doubts": ["Some of these results are doubtful; see the notes after them."], "energies_eV": {"barrier for hopping, in the easiest direction": {"r²SCAN+rVV10": 0.421, "PBEsol": 0.458, "RPBE": 0.347}, "barrier for exchange with a surface atom": {"r²SCAN+rVV10": 0.153, "PBEsol": 0.116, "RPBE": 0.089}, "adsorption energy": {"r²SCAN+rVV10": -3.417, "PBEsol": -3.537, "RPBE": -2.7}, "adsorption energy in the rearranged structure": {"r²SCAN+rVV10": -4.065}}, "agreement_between_methods": ["The barrier for hopping spans 0.111 eV among these 3 methods, or 27% of their mean size.", "The adsorption energy spans 0.837 eV among these 3 methods, or 26% of their mean size.", "Of the easiest hop and exchange, exchange is lower in r²SCAN+rVV10, PBEsol and RPBE.", "They agree on the sign of each energy that more than one of them gives."], "rates_per_second": {"about": "At 25, 100, 250 and 400 °C, for crossing one copy of that saddle from the site that its barrier counts from, by transition-state theory with no tunnelling or recrossing. Every method takes r²SCAN+rVV10's prefactors, which treat the adatom alone, on a held slab, as a quantum harmonic oscillator. The prefactors haven't been checked against measurements, and an error of 0.1 eV in a barrier changes a rate 49-fold at 25 °C and 5.6-fold at 400 °C.", "hopping, in the easiest direction": {"prefactor": "4.5e12, 4.5e12, 4.4e12, 4.4e12 (from vibrations of 3.8, 3.9 and 6.5 THz at the site, and 4.6 and 4.8 THz across the saddle)", "r²SCAN+rVV10": "3.4e5, 9.2e6, 3.9e8, 3.1e9", "PBEsol": "8.2e4, 2.9e6, 1.7e8, 1.6e9", "RPBE": "6.1e6, 9.2e7, 2.0e9, 1.1e10", "fastest_over_slowest": "75, 32, 12, 6.8"}, "exchange with a surface atom": {"prefactor": "4.5e12, 4.5e12, 4.4e12, 4.4e12 (assumed to be that for hopping in the easiest direction, so these rates may be tenfold off or more)", "note": "The barrier is under 3 kT from 100 °C in RPBE, and from 250 °C in PBEsol, and from 400 °C in r²SCAN+rVV10. The motion is then no longer by separate hops, and the rate is only a scale.", "r²SCAN+rVV10": "1.2e10, 3.8e10, 1.5e11, 3.1e11", "PBEsol": "4.9e10, 1.2e11, 3.4e11, 5.9e11", "RPBE": "1.4e11, 2.8e11, 6.1e11, 9.5e11", "fastest_over_slowest": "12, 7.3, 4.1, 3"}}, "routes_in_r²SCAN+rVV10": {"barrier for hopping, in the easiest direction": "Routes of this height span the whole plane. On the corrected potential one of them has 3 moves, of 2.0, 2.2 and 2.2 Å, and advances by (5.6, 0.0) Å.", "barrier for exchange with a surface atom": "On the corrected potential the Si atom that is pushed out ends 1.8 Å from where the adatom was."}, "sites_and_saddles_in_r²SCAN+rVV10": {"lowest site": {"nearest_neighbours_A": "1 Si at 2.20, 2 Al at 2.35", "height_over_the_clean_slab's_outermost_atom_A": 0.97, "most_displaced_atom_of_the_slab": "Si, by 0.72 Å", "adatom's_Hirshfeld_moment_muB": 0.0, "change_in_the_work_function_eV": 0.04, "atoms_around_the_adatom_A": "Cu 0.00 0.00 0.00; Si 1.62 0.94 -1.15; Al -0.62 -2.08 -0.89; Al -2.11 0.50 -0.89; Al 2.17 -1.65 -0.86; Al -0.35 2.72 -0.86; Al -0.40 -0.23 -3.14; Al 2.44 -0.24 -3.29; Al 1.01 2.24 -3.29; Al -3.45 -1.99 -1.00"}, "saddle of the hop": {"energy_over_the_lowest_site_eV": 0.421, "place": "0.2 Å from a bridge", "nearest_neighbours_A": "2 Al at 2.32, 1 Al at 2.53", "height_over_the_clean_slab's_outermost_atom_A": 1.56, "most_displaced_atom_of_the_slab": "Al, by 0.26 Å", "adatom's_Hirshfeld_moment_muB": 0.0, "change_in_the_work_function_eV": -0.06, "adatom's_rough_share_of_the_motion_along_the_path": 0.62, "atoms_around_the_adatom_A": "Cu 0.00 0.00 0.00; Al 1.04 -1.33 -1.59; Al -0.62 1.57 -1.59; Al -1.82 -1.04 -1.42; Si 2.17 1.25 -1.58; Al 0.89 0.51 -3.81; Si -3.38 1.37 -1.72; Si -0.51 -3.62 -1.72"}, "saddle of the exchange": {"energy_over_the_lowest_site_eV": 0.153, "nearest_neighbours_A": "1 Si at 2.16, 2 Al at 2.32, 1 Al at 2.69", "height_over_the_clean_slab's_outermost_atom_A": 0.74, "most_displaced_atom_of_the_slab": "Si, by 1.25 Å, with its neighbours 1 Cu at 2.16, 1 Al at 2.39, 1 Al at 2.40 Å", "adatom's_Hirshfeld_moment_muB": 0.0, "change_in_the_work_function_eV": 0.08, "adatom's_rough_share_of_the_motion_along_the_path": 0.1, "atoms_around_the_adatom_A": "Cu 0.00 0.00 0.00; Si 1.87 1.07 -0.21; Al -2.17 0.45 -0.68; Al -0.68 -2.11 -0.69; Al -0.35 2.60 -0.62; Al 2.08 -1.61 -0.62; Al -0.42 -0.24 -2.89; Al 2.38 -0.19 -2.95; Al 1.02 2.16 -2.95; Al -3.50 -2.02 -0.78; Al 0.94 -2.66 -3.04; Al -1.83 2.14 -3.04"}, "end of the exchange": {"nearest_neighbours_A": "1 Si at 2.37, 1 Al at 2.47, 1 Al at 2.55, 1 Al at 2.56, 1 Al at 2.69, 1 Al at 2.70, 1 Al at 2.71, 1 Al at 2.74, 1 Al at 2.87", "height_over_the_clean_slab's_outermost_atom_A": -0.34, "most_displaced_atom_of_the_slab": "Si, by 2.05 Å, with its neighbours 1 Cu at 2.37, 1 Al at 2.44, 1 Al at 2.57, 1 Al at 2.62 Å", "place": "in the place of the atom that it pushed out", "adatom's_Hirshfeld_moment_muB": 0.0, "change_in_the_work_function_eV": 0.19, "atoms_around_the_adatom_A": "Cu 0.00 0.00 0.00; Si -1.55 -0.12 1.79; Al 1.15 -0.86 -2.02; Al 2.53 -0.01 0.30; Al -0.27 1.61 -1.98; Al -1.70 -0.79 -1.92; Al 1.18 2.41 0.30; Al -1.65 2.11 0.43; Al 1.18 -2.46 0.30; Al -1.68 -2.28 0.42; Al -3.54 -0.02 0.38; Al 2.57 1.63 -2.01; Al -0.30 -3.26 -1.98; Al -3.14 1.60 -1.95"}, "other site 1": {"energy_over_the_lowest_site_eV": 0.333, "place": "an hcp hollow (above an atom of the second layer)", "nearest_neighbours_A": "3 Al at 2.39", "height_over_the_clean_slab's_outermost_atom_A": 1.71, "most_displaced_atom_of_the_slab": "Al, by 0.09 Å", "adatom's_Hirshfeld_moment_muB": 0.0, "change_in_the_work_function_eV": -0.09, "atoms_around_the_adatom_A": "Cu 0.00 0.00 0.00; Al 0.00 -1.71 -1.67; Al 1.48 0.85 -1.67; Al -1.48 0.85 -1.67; Si -2.85 -1.64 -1.87; Si 2.85 -1.64 -1.87; Si 0.00 3.29 -1.87; Al 0.00 0.00 -3.97"}, "other site 2": {"energy_over_the_lowest_site_eV": 0.351, "place": "an fcc hollow (above no atom of the second layer)", "nearest_neighbours_A": "3 Al at 2.39", "height_over_the_clean_slab's_outermost_atom_A": 1.68, "most_displaced_atom_of_the_slab": "Al, by 0.10 Å", "adatom's_Hirshfeld_moment_muB": 0.0, "change_in_the_work_function_eV": -0.11, "atoms_around_the_adatom_A": "Cu 0.00 0.00 0.00; Al 1.50 -0.86 -1.65; Al -1.50 -0.86 -1.65; Al 0.00 1.73 -1.65; Si 2.83 1.64 -1.84; Si 0.00 -3.27 -1.84; Si -2.83 1.64 -1.84"}}, "clean_surface": {"work_function_eV": {"r²SCAN+rVV10": 4.18, "PBEsol": 4.13, "RPBE": 3.98}}, "free_atom": {"moment_muB": {"r²SCAN+rVV10": 1.0, "PBEsol": 1.0, "RPBE": 1.0}}, "notes_on_the_results": {"doubts": ["The search met a structure in which the atom has gone beneath the surface, or displaced or reacted with its atoms, and which is 0.65 eV lower in r²SCAN+rVV10. So any barriers are those of a metastable adatom. In r²SCAN+rVV10 that structure is the exchange's end.", "At the lowest site the atom lies at least partly within the top layer, so it is no ordinary adatom, and a hop's barrier includes its climb out."]}, "run_times": ["r²SCAN+rVV10 relaxation of a bulk metal in the DFT code (1 atoms): 7 s on 8 vCPUs (AMD EPYC).", "r²SCAN+rVV10 relaxation of a clean slab (64 atoms): 75 s on 16 vCPUs (AMD EPYC).", "search for sites and paths on the learned potential PET-MAD-S v1.6.0 (65 atoms): 554 s on 8 vCPUs (Intel Xeon).", "r²SCAN+rVV10 single points that steer the search in the DFT code, 5 runs (65 atoms): 11 to 15 s each on one H100.", "search for sites and paths on the learned potential PET-OMAD-S v1.0.0, corrected to the DFT points so far, 4 runs (65 atoms): 153 to 264 s each on 8 vCPUs (AMD EPYC, Intel Xeon).", "r²SCAN+rVV10 points that settle a minimum, and its search for lower states, in the DFT code, 5 runs (65 atoms): 24 to 39 s each on one H100.", "r²SCAN+rVV10 points that settle a saddle, and its search for lower states, in the DFT code, 3 runs (65 atoms): 26 to 28 s each on one H100.", "r²SCAN+rVV10 single point of a clean slab, with the search for lower states, in the DFT code (64 atoms): 114 s on 16 vCPUs (Intel Xeon).", "r²SCAN+rVV10 states of a free atom in the DFT code (1 atoms): 31 s on 8 vCPUs (AMD EPYC).", "r²SCAN+rVV10 single points for the adatom's vibrations in the DFT code, 2 runs (65 atoms): 16 to 24 s each on one H100.", "PBEsol relaxation of a bulk metal in the DFT code (1 atoms): 5 s on 8 vCPUs (AMD EPYC).", "PBEsol relaxation of a clean slab, 2 runs (64 atoms): 8 to 46 s each on 16 vCPUs (AMD EPYC).", "PBEsol single point of a clean slab, with the search for lower states, in the DFT code (64 atoms): 115 s on 16 vCPUs (Intel Xeon).", "PBEsol states of a free atom in the DFT code (1 atoms): 11 s on 8 vCPUs (AMD EPYC).", "PBEsol points that settle a minimum, and its search for lower states, in the DFT code (65 atoms): 19 s on one H100.", "PBEsol points that settle a saddle, and its search for lower states, in the DFT code, 2 runs (65 atoms): 24 to 29 s each on one H100.", "RPBE relaxation of a bulk metal in the DFT code (1 atoms): 6 s on 8 vCPUs (AMD EPYC).", "RPBE relaxation of a clean slab, 2 runs (64 atoms): 19 to 158 s each on 16 vCPUs (Intel Xeon).", "RPBE single point of a clean slab, with the search for lower states, in the DFT code (64 atoms): 140 s on 16 vCPUs (Intel Xeon).", "RPBE states of a free atom in the DFT code (1 atoms): 11 s on 8 vCPUs (AMD EPYC).", "RPBE points that settle a minimum, and its search for lower states, in the DFT code (65 atoms): 21 s on one H100.", "RPBE points that settle a saddle, and its search for lower states, in the DFT code, 2 runs (65 atoms): 21 to 27 s each on one H100."]}